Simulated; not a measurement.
{"formula": "Tl2RaBr8", "space_group": "C2/m", "property": "spin–orbit splittings at the band edges", "method": {"name": "r²SCAN with spin–orbit coupling", "program": "dft", "known_error": "In our tests on 11 semiconductors with no atom heavier than tellurium, r²SCAN's split-off energies were typically 5% under the measured ones (in Carrier and Wei, arXiv:cond-mat/0403409), while its gaps are usually too narrow, and its spin splittings have had only one test against measurement (Sakano et al., arXiv:1205.3005)."}, "notes": ["The bands, and so the gap, were made self-consistent with spin–orbit coupling, with no atom moved.", "The crystal has an inversion, which with time reversal keeps every level twofold, so no band's spins are split.", "The remaining notes are on the crystal's structure and ground state.", "Nearly all the compounds of Ra from which the hull is built are copies of like elements' compounds, so a missing competing phase is likelier than usual.", "The gap of a halide in r²SCAN+rVV10 is typically 25 to 35% too narrow, by our tests."], "structure": {"cell": {"a": 14.73, "b": 7.416, "c": 7.94, "beta": 108.41}, "sites": [["Tl", "4i", 0.2195, 0, 0.7064], ["Ra", "2a", 0, 0, 0], ["Br", "4i", 0.1886, 0, 0.3604], ["Br", "4i", 0.4032, 0, 0.8074], ["Br", "8j", 0.1242, 0.2597, 0.7928]], "relaxed_in": "r²SCAN+rVV10", "starting_structure": "a guess, made by putting other elements into another crystal's structure, with its cell estimated from like compounds, by learned potentials and a fit to DFT's volumes"}, "values": {"r²SCAN_gap_without_the_coupling_eV": 1.76, "r²SCAN_gap_with_the_coupling_eV": 1.7, "valence_top_at": "Γ", "conduction_bottom_at": "Γ", "valence_spin_splitting_meV": 0, "valence_spin_splitting_coefficient_α_eV_Å": 0, "conduction_spin_splitting_meV": 0, "conduction_spin_splitting_coefficient_α_eV_Å": 0}, "ground_state": {"method": "r²SCAN+rVV10", "program": "dft", "energy_above_hull_meV_per_atom": 57, "magnetic_order": "none"}, "notes_on_the_results": {"notes": ["Without the coupling, neither edge is a threefold level that lies clear of the other bands, so no split-off energy is given."]}, "run_times": {"this_property": ["r²SCAN single point, 2 runs (11 atoms): 15 s (3×3×3 k-mesh) and 41 s (96 k-points) on 4 vCPUs (Intel Xeon).", "r²SCAN single point with band energies (11 atoms, 3×3×3 k-mesh, bands at 79 k-points): 11 s on 16 vCPUs (Intel Xeon).", "r²SCAN single point with band energies, 2 runs (11 atoms, 3×3×3 k-mesh): 26 s (bands at 11 k-points) and 30 s (bands at 26 k-points) on 4 vCPUs (Intel Xeon).", "r²SCAN+SOC single point with band energies (11 atoms, 3×3×3 k-mesh, with a search for the band edges over many further k-points): 7.2 min on 16 vCPUs (Intel Xeon).", "Together these used 2.1 vCPU-hours."]}}